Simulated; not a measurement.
{"formula": "Cs3CeCu2Br9", "space_group": "P-3m1", "property": "Bader charges", "method": {"name": "r²SCAN+rVV10, with Bader's analysis of the density", "program": "our DFT code", "known_error": "In our tests on over 100 crystals, our DFT code's and VASP's mean charges of an element differed by 0.01 e in the median, and by about 0.3 e at most, in perchlorates, where our DFT code's match a calculation with all the electrons."}, "notes": ["Sites are numbered by element in the order of the structure's list, and are given only where an element's atoms differ by 0.05 e or more.", "A Bader charge is not an oxidation state: in a salt it's usually smaller, and in an alloy it also counts how the atoms share the space.", "Our own script averages the atoms' charges, and gives any maximum of the density on a bond between two like atoms of a non-metal or metalloid to those atoms.", "The remaining notes are on the crystal's structure and ground state.", "r²SCAN leaves the 4f electron of trivalent Ce at the Fermi level, which can make an insulator a metal. A partly filled 4f shell has several states in r²SCAN, and a calculation can end in one that is up to 0.1 eV per atom above the lowest. r²SCAN binds monovalent Cu in halides too weakly against divalent Cu and the metal, by 0.3 to 0.5 eV for each Cu atom in our tests against measurement. So it makes the real CuCl, CuBr and CuI unstable, and halides with less Cu too stable.", "Without a U, r²SCAN+rVV10 can turn an insulating oxide or halide with moments into a metal.", "r²SCAN+rVV10 can give a metal moments that are too large, or that the real one lacks, and can choose the wrong order."], "caution": "Some of these results are doubtful; see the notes after them.", "values": {"mean_charges_e": null}, "structure": {"cell": {"a": 7.638, "c": 9.43}, "sites": [["Cs", "1a", 0, 0, 0], ["Cs", "2d", "1/3", "2/3", 0.3201], ["Ce", "1b", 0, 0, 0.5], ["Cu", "2d", "1/3", "2/3", 0.8688], ["Br", "3e", 0.5, 0, 0], ["Br", "6i", 0.1747, 0.8253, 0.6758]], "relaxed_in": "r²SCAN+rVV10", "starting_structure": "a calculated one from the Alexandria database"}, "ground_state": {"method": "r²SCAN+rVV10", "program": "our DFT code", "energy_above_hull_meV_per_atom": 22, "magnetic_order": "ferromagnetic"}, "notes_on_the_results": {"notes": ["A run for this analysis departs from the ground state's: a moment differs by 1.63 μB. So one of the two isn't converged, or they are in different states. For that reason its figures, which follow, don't count as the crystal's values.", "Bader charges, in e, as each element's mean: Cs +0.85, Ce +1.95, Cu +0.73 and Br −0.66.", "Where an element's atoms differ, their charges by site are: Br1 −0.62 and Br2 −0.69.", "The atoms' regions have mean volumes, in Å³, of: Cs 37.4, Ce 19.7, Cu 12.8 and Br 35.4.", "The remaining notes are on the crystal's structure and ground state.", "The crystal's relaxation moved far from the starting structure.", "The ground state's Fermi level lies about 0.1 eV below a gap of about 0.8 eV, with 1 hole between them for every 15 atoms."]}, "run_times": {"this_property": ["Our DFT code, r²SCAN+rVV10 single point with Bader charges (15 atoms, 288 k-points, spin-polarised): 11 min on 16 vCPUs (Intel Xeon)."]}}